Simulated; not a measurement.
{"formula": "Zr3Co", "space_group": "Cmcm", "property": "magnetocrystalline anisotropy and orbital moments", "method": {"name": "r²SCAN with spin–orbit coupling, in the projected form, by second variation, summed by tetrahedra", "program": "dft", "known_error": "On 20 ferromagnetic metals in our tests, given their measured structures and orders, it had the measured easy direction for 16 and the anisotropy constant within a factor of two for 10, but another order can reverse its sign. r²SCAN has no unique form for spins that can tilt. On 60 random magnets with small cells, in the DFT code but with smearing, older PAW data and coarser k-meshes, the spin–orbit part in its multicollinear form, which we trust less, differed from the projected form's by a median of 21%, and had the other sign for 6. In the projected form, second variation came within 10% of self-consistent runs for 56 of the 58 of those that had both."}, "notes": ["The anisotropy is for 0 K, and includes the dipolar energy. We haven't tested the orbital moments against measurements.", "An element's sites are numbered as they come in the structure.", "The remaining notes are on the crystal's structure and ground state.", "r²SCAN puts the magnetic metals Cr, Fe and Co too low in energy beside many of their compounds, so one that has been made can seem unstable, most of all where that element is among its competing phases.", "r²SCAN can give a metal moments that are too large, or that the real one lacks, and can choose the wrong order."], "caution": "The crystal's structure or ground state is in some doubt; see the notes after the results.", "values": {"anisotropy_constant_MJ_per_m3": 0.17, "anisotropy_energy_meV_per_magnetic_atom": 0.084, "easy_axis": "c", "hard_axis": "a", "direction_is_clear_of_the_k_point_error": true, "orbital_moments_μB": {"spins along c": {"Zr1": -0.004, "Co": 0.044}, "spins along b": {"Zr1": 0.001, "Co": 0.038}}}, "structure": {"cell": {"a": 3.201, "b": 10.822, "c": 9.206}, "sites": [["Zr", "4c", 0, 0.0831, 0.25], ["Zr", "8f", 0, 0.3666, 0.0557], ["Co", "4c", 0, 0.7746, 0.25]], "relaxed_in": "r²SCAN", "starting_structure": "a measured one from the Crystallography Open Database"}, "ground_state": {"method": "r²SCAN", "program": "dft", "energy_above_hull_meV_per_atom": 24, "magnetic_order": "antiferromagnetic"}, "notes_on_the_results": {"notes": ["In the calculated order, spins are parallel out to 4.90 Å, and opposed in all of the Co–Co pairs at 5.64 Å and in none at 6.40 Å. The real crystal's pattern can be another.", "Spin–orbit coupling is added to the collinear state by second variation. In r²SCAN the spin moments within atomic spheres are Co ±0.90 μB.", "The easiest direction is c. Spins along b cost 0.084 meV per magnetic atom more, and along a, the hardest, 0.096. The barrier between the first two is K = 0.168 MJ/m³, to within about 0.007 from the k-points and how they are summed.", "In meV per magnetic atom, the energy along b less that along c is made of +0.079 from spin–orbit coupling in second variation with smearing, +0.000 from removing the smearing and +0.005 from the dipolar fields between the atoms (without a sample's shape). Half the change in each element's spin–orbit energy is Zr +0.027, Co +0.050. That splits what two elements cause together equally between them, and would add up to the first part if second order were exact.", "Orbital moments are means over a site's atoms, projected on orthogonalised (Löwdin) atomic orbitals, in second variation, and positive where parallel to the atom's spin.", "The dipolar part is summed over the spin density of the run without spin–orbit coupling. It leaves out each atom's field on itself, taking an atom to be all the points that lie nearest to it.", "In its projected form, r²SCAN sees the spin density only along the direction that is being tested, so a tilt of the spins away from that direction has no exchange field.", "The finest k-mesh has 960 points. The directions' energies are summed on it by tetrahedra, which have no smearing but converge more slowly with the k-mesh. The density, the spin and orbital moments and the elements' shares have a Gaussian smearing of 0.1 eV. The PAW data and the cutoff, of 561 eV, are the defaults of the DFT code.", "The remaining notes are on the crystal's structure and ground state.", "Learned potentials relaxed some other structures of this formula and put them higher, and DFT didn't calculate them, so one may still be lower."]}, "run_times": {"this_property": ["r²SCAN single point (16 atoms, 120 k-points, spin-polarised): 29 s on 8 vCPUs (Intel Xeon).", "NumPy and SciPy, dipolar sum over the spin density: 7 s on 8 vCPUs (Intel Xeon).", "r²SCAN single point with force-theorem magnetic anisotropy, continued from the converged state (16 atoms, 120 k-points, 960-point k-mesh for the non-self-consistent bands, spin-polarised): 7.7 min on 8 vCPUs (Intel Xeon).", "Together these used 66 vCPU-minutes."]}}